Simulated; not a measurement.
{"property": "core-level binding energies and their shifts (XPS)", "surface": "bare Mo(110)", "species": "C4F6 (hexafluorobutadiene), after a reaction on the surface. It is split into C4F4 (bonded to the surface's Mo) and 2 × F (bonded to the surface's Mo). Within the adsorbate 2 C–F bonds opened.", "structure_from": "r²SCAN+rVV10 in our DFT code relaxed it, after a search with a learned potential. That search was for the whole adsorbate and met this product on the way, so other products may lie lower, and the barrier to it wasn't calculated. In that functional it lies at -7.80 eV from the clean slab and the free adsorbate.", "series": ["Core levels of the products of the adsorption of the fluorocarbons on bare Mo(110), changing the carbon frame", "Core levels of the products of the adsorption of C4F6 on the close-packed faces of bare metals, changing the metal", "Core levels of the products of the adsorption of C4F6 on the metals, nitrides and oxides that meet in selective deposition, changing the surface"], "slab": "The slab was cut from the bulk crystal, with 4 atomic layers. The lowest 2 are held at the bulk's places. Here its cell has 64 Mo, 6 F and 4 C in all, on 1.12 nm², which makes 0.89 of the added species per nm².", "definition": "A binding energy is the energy that takes one electron out of that atom's core shell, with the other electrons relaxed and the nuclei held, as in the main line of an X-ray photoelectron spectrum (XPS). It counts from the Fermi level. For a shift from a gas, the clean face's work function is added. A shift is this line less the other, so that a positive one is a higher binding energy. Its initial-state part is the change in the depth of the shell's Kohn–Sham level without a hole, and its final-state part is the rest, which is negative where the hole is better screened. Satellites, multiplets and vibrations are left out.", "method": "Plane-wave PAW DFT in VASP 6.6.1, in r²SCAN, RPBE and PBEsol, all on that one structure, with a cutoff of 450 eV, real-space projectors, Gaussian smearing of 0.15 eV, a Γ-centred 3×3 mesh, and the Coulomb kernel cut off across the vacuum. The PAW files are Mo_sv, F and C. Each energy is the difference of two self-consistent total energies, with and without the hole (ΔSCF). The hole is spherical and has no spin, and the rest of the core is frozen. The runs have no spin. The electron goes to the Fermi level. Our own classical correction, for a charge and its mirror image with the calculated dipole, takes out the repulsion of the hole's periodic images. Charges are Bader's, from critic2, and count the hole's own. They're only a rough guide to a shift, since a hole makes its atom's basin swell, and the border between two atoms of one element moves easily. So a species' gain of Bader electrons overstates what the hole draws from the slab, most of all where its atom is bonded to the surface. A bond here is a distance within about 0.4 Å of the sum of two covalent radii.", "scale": "The calculation gives only differences, so each functional is made to match one measured line of each element, which no shift depends on: F 1s at 694.31 eV in HF gas (as given by Beach, 1985); C 1s at 290.84 eV in CH4 gas (as given by Wang and Chong, 2025); Mo 3d5/2 at 227.9 eV from the Fermi level in molybdenum (as given by the X-Ray Data Booklet).", "known_errors": "Our lab check was on faces of metals, clean and with atoms or small molecules. r²SCAN missed 19 measured shifts of the substrate's own top atoms by 0.07 eV on average, or 20% of their mean size (RPBE by 0.06 eV and PBEsol by 0.06 eV), and by 0.1 at most, and had the right sign in 15 of the 15 of 0.2 eV or more. It missed 34 binding energies by 0.20 eV on average, or 0.05% (RPBE by 0.26 eV and PBEsol by 0.27 eV), and by 0.7 at most. In a change of those from one species or surface to another it missed by 0.29 eV, or 23% of the changes' mean size. That met our own marks. It had no case like this one, with such a species on this sort of substrate, so these values' errors may be larger. On the molecules by which we chose the PAW files, r²SCAN's shifts differed on average from those of all-electron PySCF, whose whole core relaxes, by 0.03 eV for F (3%; 8 molecules; 0.01 eV in the final-state part alone), 0.05 eV for C (1%; 10 molecules; 0.03 eV in the final-state part alone) and 0.17 eV for Mo (3%; 4 molecules; 0.04 eV in the final-state part alone). In tests on Al, Cu or Ru, a line moved by 0.02 eV on average and 0.07 at most with the holes twice as far apart, at the same coverage (6 holes, in PBEsol); by 0.01 eV on average and 0.02 at most with a finer k-mesh (6 holes, in PBEsol); by 0.04 eV on average and 0.14 at most with a cutoff of 600 eV and exact projectors (6 holes, in r²SCAN). At the top of a tall species the holes' distance moved one by 0.11 eV. No thicker slab of a metal was tested. No shift of a surface species from a free molecule was checked against measurements, and such a one also has the error of the face's vacuum level. The lines are for this coverage, and include the field of the species in the other cells. In three PBEsol tests outside metals, a quarter of the coverage moved a line by 0.14 to 0.37 eV, or 14 to 27% of the species' change to the vacuum level. A line also depends on its structure: bonds 0.02 Å shorter moved one molecule's Hf 4f by 0.22 eV.", "not_calculated": "The lines of 1 further sort of atom in or beside the species.", "substrate": {"about": "Its own lines are of a hole in a supercell of 64 atoms of the bulk crystal, at the slab's calculated lattice. The scales' crystals have lattices of their own, so even a pure metal's line can differ a little from the one that sets its scale.", "binding_energy_eV": {"Mo 3d5/2": {"r²SCAN": 227.9, "RPBE": 227.9, "PBEsol": 227.9}}, "clean_face's_work_function_eV": {"r²SCAN": 4.63, "RPBE": 4.45, "PBEsol": 4.74}, "work_function_with_the_species_in_r²SCAN_eV": 5.14}, "lines": [{"line": "F 1s", "atom": "F1", "which_is": "F, bonded to 3 Mo of the surface", "atoms_like_it_with_itself": 2, "bond_lengths_ang": {"surface Mo": [2.12, 2.27, 2.28]}, "height_over_the_clean_face's_outermost_heavy_atom_ang": 1.5, "binding_energy_eV": {"r²SCAN": 684.59, "RPBE": 684.54, "PBEsol": 684.67}, "shifts": [{"from": "free C4F6's F bonded to C (the mean of 4 such atoms, at 694.78 eV in r²SCAN)", "eV": {"r²SCAN": -5.56, "RPBE": -5.58, "PBEsol": -5.35}, "initial-state_part_in_r²SCAN_eV": -1.59, "final-state_part_in_r²SCAN_eV": -3.97}], "in_r²SCAN": {"bader_charge_without_and_with_the_hole_e": [-0.72, -0.07], "species'_gain_of_bader_electrons_with_the_hole": 0.43, "correction_for_the_hole's_images_already_included_eV": 0.0}}, {"line": "C 1s", "atom": "C2", "which_is": "C in C4F4, bonded to 2 C, and to 3 Mo of the surface", "atoms_like_it_with_itself": 1, "bond_lengths_ang": {"C": [1.41, 1.46], "surface Mo": [2.15, 2.3, 2.53]}, "height_over_the_clean_face's_outermost_heavy_atom_ang": 1.7, "binding_energy_eV": {"r²SCAN": 283.61, "RPBE": 283.68, "PBEsol": 283.86}, "shifts": [{"from": "free C4F6's C bonded to 2 C and F", "eV": {"r²SCAN": -5.92, "RPBE": -5.72, "PBEsol": -5.5}, "initial-state_part_in_r²SCAN_eV": -2.22, "final-state_part_in_r²SCAN_eV": -3.7}], "in_r²SCAN": {"bader_charge_without_and_with_the_hole_e": [-0.4, -1.27], "species'_gain_of_bader_electrons_with_the_hole": 0.92, "correction_for_the_hole's_images_already_included_eV": 0.0}}, {"line": "F 1s", "atom": "F3", "which_is": "F in C4F4, bonded to C, and to Mo of the surface", "atoms_like_it_with_itself": 2, "bond_lengths_ang": {"C": [1.51], "surface Mo": [2.24]}, "height_over_the_clean_face's_outermost_heavy_atom_ang": 2.2, "binding_energy_eV": {"r²SCAN": 685.24, "RPBE": 685.21, "PBEsol": 685.31}, "shifts": [{"from": "free C4F6's F bonded to C (the mean of 4 such atoms, at 694.78 eV in r²SCAN)", "eV": {"r²SCAN": -4.9, "RPBE": -4.92, "PBEsol": -4.71}, "initial-state_part_in_r²SCAN_eV": -1.23, "final-state_part_in_r²SCAN_eV": -3.67}], "in_r²SCAN": {"bader_charge_without_and_with_the_hole_e": [-0.64, -0.01], "species'_gain_of_bader_electrons_with_the_hole": 0.64, "range_of_the_like_atoms'_initial-state_shifts_from_this_one_eV": [0.0, 0.15], "correction_for_the_hole's_images_already_included_eV": -0.01}}, {"line": "C 1s", "atom": "C4", "which_is": "C in C4F4, bonded to C and F, and to 3 Mo of the surface", "atoms_like_it_with_itself": 1, "bond_lengths_ang": {"C": [1.43], "F": [1.43], "surface Mo": [2.16, 2.34, 2.42]}, "height_over_the_clean_face's_outermost_heavy_atom_ang": 1.7, "binding_energy_eV": {"r²SCAN": 285.28, "RPBE": 285.28, "PBEsol": 285.47}, "shifts": [{"from": "free C4F6's C bonded to 2 F and C", "eV": {"r²SCAN": -6.18, "RPBE": -5.98, "PBEsol": -5.76}, "initial-state_part_in_r²SCAN_eV": -2.6, "final-state_part_in_r²SCAN_eV": -3.58}], "in_r²SCAN": {"bader_charge_without_and_with_the_hole_e": [0.0, -0.68], "species'_gain_of_bader_electrons_with_the_hole": 0.94, "correction_for_the_hole's_images_already_included_eV": 0.0}}, {"line": "C 1s", "atom": "C5", "which_is": "C in C4F4, bonded to 2 F and C, and to Mo of the surface", "atoms_like_it_with_itself": 1, "bond_lengths_ang": {"F": [1.34, 1.51], "C": [1.46], "surface Mo": [2.16]}, "height_over_the_clean_face's_outermost_heavy_atom_ang": 2.0, "binding_energy_eV": {"r²SCAN": 287.13, "RPBE": 287.04, "PBEsol": 287.18}, "shifts": [{"from": "free C4F6's C bonded to 2 F and C", "eV": {"r²SCAN": -4.33, "RPBE": -4.23, "PBEsol": -4.04}, "initial-state_part_in_r²SCAN_eV": -1.18, "final-state_part_in_r²SCAN_eV": -3.15}], "in_r²SCAN": {"bader_charge_without_and_with_the_hole_e": [0.72, -0.04], "species'_gain_of_bader_electrons_with_the_hole": 0.89, "correction_for_the_hole's_images_already_included_eV": 0.0}}, {"line": "C 1s", "atom": "C6", "which_is": "C in C4F4, bonded to F and 2 C, and to Mo of the surface", "atoms_like_it_with_itself": 1, "bond_lengths_ang": {"F": [1.34], "C": [1.41, 1.43], "surface Mo": [2.36]}, "height_over_the_clean_face's_outermost_heavy_atom_ang": 2.3, "binding_energy_eV": {"r²SCAN": 286.23, "RPBE": 286.14, "PBEsol": 286.29}, "shifts": [{"from": "free C4F6's C bonded to 2 C and F", "eV": {"r²SCAN": -3.3, "RPBE": -3.26, "PBEsol": -3.07}, "initial-state_part_in_r²SCAN_eV": 0.22, "final-state_part_in_r²SCAN_eV": -3.52}], "in_r²SCAN": {"bader_charge_without_and_with_the_hole_e": [0.41, -0.58], "species'_gain_of_bader_electrons_with_the_hole": 0.9, "correction_for_the_hole's_images_already_included_eV": 0.0}}, {"line": "F 1s", "atom": "F7", "which_is": "F in C4F4, bonded to C", "atoms_like_it_with_itself": 2, "bond_lengths_ang": {"C": [1.34]}, "height_over_the_clean_face's_outermost_heavy_atom_ang": 3.2, "binding_energy_eV": {"r²SCAN": 686.06, "RPBE": 686.06, "PBEsol": 686.1}, "shifts": [{"from": "free C4F6's F bonded to C (the weighted mean of 6 such atoms, at 694.24 eV in r²SCAN, which lie from 693.71 to 694.79)", "eV": {"r²SCAN": -3.56, "RPBE": -3.54, "PBEsol": -3.39}, "initial-state_part_in_r²SCAN_eV": -0.97, "final-state_part_in_r²SCAN_eV": -2.59}], "in_r²SCAN": {"bader_charge_without_and_with_the_hole_e": [-0.66, 0.03], "species'_gain_of_bader_electrons_with_the_hole": 0.69, "range_of_the_like_atoms'_initial-state_shifts_from_this_one_eV": [0.0, 0.27], "correction_for_the_hole's_images_already_included_eV": -0.05}}, {"line": "Mo 3d5/2", "atom": "Mo8", "which_is": "surface Mo bonded to 10 Mo, and to 3 C of the species", "atoms_like_it_with_itself": 1, "bond_lengths_ang": {"Mo": "2.68 to 3.15", "species C": [2.3, 2.34, 2.36]}, "height_over_the_clean_face's_outermost_heavy_atom_ang": 0.1, "binding_energy_eV": {"r²SCAN": 227.83, "RPBE": 227.82, "PBEsol": 227.81}, "shifts": [{"from": "the substrate's own line", "eV": {"r²SCAN": -0.07, "RPBE": -0.08, "PBEsol": -0.08}, "initial-state_part_in_r²SCAN_eV": -0.01, "final-state_part_in_r²SCAN_eV": -0.06}], "in_r²SCAN": {"bader_charge_without_and_with_the_hole_e": [0.35, -0.11], "correction_for_the_hole's_images_already_included_eV": 0.0}}, {"line": "Mo 3d5/2", "atom": "Mo9", "which_is": "surface Mo bonded to 10 Mo, and to 2 C of the species", "atoms_like_it_with_itself": 1, "bond_lengths_ang": {"Mo": "2.68 to 3.15", "species C": [2.16, 2.53]}, "height_over_the_clean_face's_outermost_heavy_atom_ang": 0.1, "binding_energy_eV": {"r²SCAN": 227.74, "RPBE": 227.72, "PBEsol": 227.71}, "shifts": [{"from": "the substrate's own line", "eV": {"r²SCAN": -0.16, "RPBE": -0.18, "PBEsol": -0.19}, "initial-state_part_in_r²SCAN_eV": -0.07, "final-state_part_in_r²SCAN_eV": -0.09}], "in_r²SCAN": {"bader_charge_without_and_with_the_hole_e": [0.3, -0.17], "correction_for_the_hole's_images_already_included_eV": 0.0}}, {"line": "Mo 3d5/2", "atom": "Mo10", "which_is": "surface Mo bonded to 10 Mo, and to C and F of the species", "atoms_like_it_with_itself": 3, "bond_lengths_ang": {"Mo": "2.70 to 3.14", "species C": [2.15], "species F": [2.28]}, "height_over_the_clean_face's_outermost_heavy_atom_ang": 0.0, "binding_energy_eV": {"r²SCAN": 227.87, "RPBE": 227.86, "PBEsol": 227.86}, "shifts": [{"from": "the substrate's own line", "eV": {"r²SCAN": -0.02, "RPBE": -0.04, "PBEsol": -0.04}, "initial-state_part_in_r²SCAN_eV": 0.15, "final-state_part_in_r²SCAN_eV": -0.17}], "in_r²SCAN": {"bader_charge_without_and_with_the_hole_e": [0.47, 0.03], "range_of_the_like_atoms'_initial-state_shifts_from_this_one_eV": [-0.06, 0.02], "correction_for_the_hole's_images_already_included_eV": 0.0}}, {"line": "Mo 3d5/2", "atom": "Mo11", "which_is": "surface Mo bonded to 10 Mo, and to 2 F of the species", "atoms_like_it_with_itself": 1, "bond_lengths_ang": {"Mo": "2.66 to 3.17", "species F": [2.12, 2.27]}, "height_over_the_clean_face's_outermost_heavy_atom_ang": 0.1, "binding_energy_eV": {"r²SCAN": 228.06, "RPBE": 228.04, "PBEsol": 228.05}, "shifts": [{"from": "the substrate's own line", "eV": {"r²SCAN": 0.17, "RPBE": 0.14, "PBEsol": 0.15}, "initial-state_part_in_r²SCAN_eV": 0.33, "final-state_part_in_r²SCAN_eV": -0.16}], "in_r²SCAN": {"bader_charge_without_and_with_the_hole_e": [0.37, -0.04], "correction_for_the_hole's_images_already_included_eV": 0.0}}], "agreement_of_the_functionals": {"shifts_whose_sign_they_agree_on": 9, "shifts_whose_sign_they_disagree_on": 0, "other_shifts_within_0.1_eV_of_zero_in_one_or_more": 2, "their_mean_span": "0.19 eV, or 6% of the shifts' mean size"}, "clean_face's_top_atoms'_binding_energies_in_r²SCAN_eV": ["Mo bonded to 10 Mo, 0.0 Å deep: 227.71", "Mo bonded to 14 Mo, 2.1 Å deep: 228.03"], "structure": {"about": "In Å, with z along the outward normal. The atoms with lines are numbered, and the rest of the species and the slab's nearest atoms follow.", "cell_ang": [[10.891, 0.0, 0.0], [-3.63, 10.268, 0.0], [0.0, 0.0, 20.0]], "atoms": ["F1 0.00 0.00 0.00", "C2 -2.80 -1.49 0.14", "F3 -1.14 -3.13 0.73", "C4 -3.75 0.78 0.16", "C5 -2.62 -2.90 0.52", "C6 -3.59 -0.50 0.77", "F7 -3.13 -3.32 1.68", "Mo8 -4.31 -0.82 -1.46", "Mo9 -3.37 -3.38 -1.45", "Mo10 -1.53 -0.85 -1.47", "Mo11 0.28 1.71 -1.46", "F -4.27 -0.76 1.89", "F -4.74 1.53 0.87", "F -0.97 2.60 0.01", "Mo 1.20 -0.88 -1.50", "Mo -2.58 1.74 -1.38", "Mo -0.61 -3.46 -1.42", "Mo -0.70 4.26 -1.51", "Mo -5.25 1.76 -1.47", "Mo -0.65 0.49 -3.64", "Mo 2.95 1.73 -1.54", "Mo -2.48 -2.12 -3.64", "Mo -3.38 0.44 -3.63", "Mo 1.15 3.03 -3.65", "Mo -7.02 -0.83 -1.52", "Mo -5.20 -2.15 -3.67", "Mo -2.50 -5.97 -1.52", "Mo -6.10 -3.40 -1.53", "Mo -4.31 -4.71 -3.67", "Mo 0.24 -2.12 -3.62", "Mo -6.10 0.44 -3.64", "Mo 2.06 0.44 -3.65", "Mo -1.59 -4.68 -3.64", "Mo -1.54 3.03 -3.66", "Mo -5.18 -5.95 -1.54", "Mo 0.18 -5.95 -1.53"]}, "run_times": ["the ground state of a slab in VASP, in PBEsol and then RPBE and then r²SCAN (74 atoms): 3,543 s on 16 vCPUs (AMD EPYC).", "a core hole of a slab in VASP, in PBEsol and then RPBE and then r²SCAN, 11 runs (74 atoms): 1,682 to 3,109 s each on 16 vCPUs (AMD EPYC, Intel Xeon)."]}